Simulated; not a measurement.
{"formula": "Ba2CeAlS5", "space_group": "Cmc2_1", "property": "magnetic ground state among collinear orders", "method": {"name": "r²SCAN+rVV10", "program": "dft", "known_error": "On compounds of Ce, Yb and the actinides in our tests, it told rightly whether a magnet has a net moment or is an antiferromagnet in 29 of 41, and gave moments to 30 of 43 that have no magnetic order. Its competing phases and elements may have used any of our builds. Put on one zero, their energies agreed within 0.13 meV per atom in nine of ten, but about one magnetic run in fifty ended in another state."}, "notes": ["The moments are spins alone, and a site's is that within a sphere whose radius is about 0.4 of its atom's shortest bond.", "r²SCAN leaves the 4f electron of trivalent Ce at the Fermi level, which can make an insulator a metal. A partly filled 4f shell has several states in r²SCAN, and a calculation can end in one that is up to 0.1 eV per atom above the lowest.", "Beside the open 4f shell of trivalent Ce, Eu or Yb, the gap in r²SCAN+rVV10 usually opens at the 4f levels, and was 4 to 8 times too narrow in our tests on five oxides.", "The moment on Ce is the spin alone, without the orbital moment, which opposes the spin and is usually larger."], "caution": "Some of these results are doubtful; see the notes after them.", "structure": {"cell": {"a": 4.115, "b": 18.032, "c": 13.059}, "sites": [["Ba", "4a", 0, 0.1151, 0], ["Ba", "4a", 0, 0.1288, 0.3497], ["Ce", "4a", 0, 0.1993, 0.6523], ["Al", "4a", 0, 0.4476, 0.2646], ["S", "4a", 0, 0.0335, 0.6763], ["S", "4a", 0, 0.2957, 0.0083], ["S", "4a", 0, 0.3245, 0.3069], ["S", "4a", 0, 0.3495, 0.6728], ["S", "4a", 0, 0.4947, 0.9126]], "relaxed_in": "r²SCAN+rVV10", "starting_structure": "a calculated one from the Alexandria database"}, "values": {"magnetic_order": "antiferromagnetic", "kind_of_order_is_decided_in_this_method": false, "net_moment_μB_per_formula_unit": 0.0, "site_moments_μB": {"Ce": [0.98, -0.98]}, "list_of_orders": [{"order": "the ground state's order (spins opposed in all of the Ce–Ce pairs at 4.12 Å, half at 7.09 Å and half at 9.25 Å)", "energy_meV_per_magnetic_atom": -0.8}, {"order": "spins opposed in none of the Ce–Ce pairs at 4.12 Å, half at 7.09 Å and all at 9.25 Å", "energy_meV_per_magnetic_atom": -0.1}, {"order": "spins opposed in none of the Ce–Ce pairs at 4.12 Å, half at 7.09 Å and none at 9.25 Å", "energy_meV_per_magnetic_atom": 0.0}, {"order": "parallel spins", "energy_meV_per_magnetic_atom": 0}]}, "ground_state": {"method": "r²SCAN+rVV10", "program": "dft", "energy_above_hull_meV_per_atom": 37}, "notes_on_the_results": {"notes": ["By their coarse meshes of k-points, the list's energies can be several meV off.", "The lowest orders that were compared lie within 1 meV per magnetic atom of each other, so in this method the crystal would order only below about 10 K, if at all, unless other pairs of spins couple more strongly.", "The magnetic order is undecided, since the lowest states are too close to rank with confidence. One of them has a net moment of 1.0 μB per formula unit, and the values are for another. Spins are opposed in all of the Ce–Ce pairs at 4.12 Å. The spins form (110) layers 1.6 to 2.4 Å apart, two up and two down.", "This is the lowest state found from eight collinear starts. The list's distances and energies, per Ce, are from rougher runs with fewer k-points, on the structure relaxed from parallel spins. With the full k-points, and relaxed only where that promised a gain, this state lies 0.4 meV per Ce below parallel spins. Relaxing this order promised next to no gain, so its structure is the one to which the parallel start relaxed. The gap depends on the order: in r²SCAN+rVV10 and on the same k-points, another state, with a net moment of 1.0 μB per formula unit, has a gap that is 0.08 eV narrower. The list leaves out further states, from 0.0 up."]}}